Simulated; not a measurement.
{"property": "XPS core-level shifts at a defect", "host": "zinc-blende GaAs", "formula": "GaAs", "space_group": "F-43m", "defect": "Ti on a site of Ga", "symbol": "Ti_Ga(+1)", "charge": 1, "series": ["Core-level shifts of the host's atoms around a guest on a site of Ga in zinc-blende GaAs"], "method": "Every value is calculated by DFT, and not measured, in the plane-wave PAW program VASP 6.6.1. The cell has 216 sites, on a lattice from r²SCAN in our DFT code, with one mean-value k-point, a cutoff of 410 eV, a finer grid for the density than usual and the PAW files As_GW, Ga_GW and Ti_sv. The Ga that gets a hole has Ga_d_GW instead, whose d shell is in the valence, both with the hole and without, but not in the relaxation or the table of atoms. The start is the lowest state of this charge in an earlier search of many sites, shapes and spins, in r²SCAN and HSE06. Its relaxation is in the meta-GGA r²SCAN, as a closed shell. That state's bonds, charges and core levels are used to choose at most three atoms, within 5.5 Å of the defect. On that structure, r²SCAN, the screened hybrid HSE06 and the GGA PBEsol give each one's binding energy as the difference of two total energies (ΔSCF), without and with a whole core hole. Its electron leaves the cell, the valence electrons relax, and the atoms and the other core electrons are held. The hole has no spin, and there is no spin–orbit coupling. Such an energy holds a constant of the PAW file, so only its shift is given, from a reference in the same supercell. Our own code aligns each cell with the perfect one by its far atoms' core levels, and takes out the potential of a charged defect's images, as Kumagai and Oba's point charges (Phys. Rev. B 89, 195205) in the crystal's calculated static permittivity. Bader charges are from critic2, with the smooth valence density summed in the whole density's basins, so they can differ from all-electron ones. The warm-ups start from neutral atoms' density, which in a charged cell draws a harmless warning from VASP's mixer (BRMIX).", "definitions": "A positive shift is to a higher binding energy. It's that between two peaks of one sample, with one Fermi level, in the limit of few defects. A defect that moves the Fermi level also moves all the peaks together, which isn't counted. A charged defect's own potential is counted, with no screening by free carriers or by a nearby defect of the other sign. The initial-state part is from the Kohn–Sham core level in the ground state, and the screening part is the rest, which is negative where the electrons screen the hole better than at the reference. The final state is the one that an SCF with a closed shell reached, and there are no satellites, widths or intensities. Few atoms lie beside a dilute defect, so a shift doesn't show that its peak could be seen. A small v is a vacancy.", "lab_check": "This method missed its lab check, whose mark was a mean miss of 25%. On 36 shifts of a host's atom with one or two known bonds changed, r²SCAN's mean miss was 0.63 eV, or 56% of the measured shifts' mean size (59% in HSE06 and 52% in PBEsol). Of the 34 that were measured at 0.3 eV or more, it gave 33 the right sign and 1 almost no shift, but it gave the smaller shift of Si–H in silicon the wrong sign. All are lines of O, C, Si, Ge or As, so no metal's line was checked, and none was measured at a lone defect in a bulk crystal. They are of the same bond at a surface, at an interface or in a film, where its strain, screening and charge differ. Our shift was too large in 13 of the 14 where our defect was charged (mostly O–H), and too small in 15 of the 22 where it was neutral. On 6 shifts between two forms of a guest, mostly in heavily doped or implanted samples, r²SCAN's mean miss was 2.55 eV (89%), with every sign right. Most of that miss is from two shifts in SiO₂ between forms of opposite charge, which it made about 2.5 times too large.", "known_error": "In our tests in r²SCAN, a cell about twice as large moved 35 shifts at 16 charged defects by a mean 0.02 eV (1.5% of their mean size) and at most 0.08, and 12 shifts at 6 neutral ones by a mean 0.04 eV (6%) and at most 0.15, at a deep defect in silicon. A cutoff of 600 eV with harder PAW files for the light elements moved 20 shifts by a mean 0.01 eV (0.7%). Like atoms' core levels in the perfect cells differ by up to 0.04 eV, and mostly by under 0.01, so a shift of under 0.1 eV means little. Searching 47 defects again, with three times the random moves, found a state that was over 0.1 eV lower at 5 of their 154 stable charges (3%), all in oxides.", "notes": ["Ti's own line isn't given, as this defect is the reference for Ti's other forms in this crystal.", "With one k-point, atoms that should be alike beside a deep defect in silicon can differ in their places and shifts, and the most shifted of them is the one given. This host's narrow gap probably gives it the same error.", "This PAW file for As freezes the shallow 3d shell that holds the hole, which can put its shifts off, above all beside O or F. "], "lines": [{"line": "As 3d", "atom": "As4", "which": "the As whose bonds the defect changes most, or one of several such, which is on or near a site of its own, 2.5 Å from the nearest part of the defect", "neighbours_in_r²SCAN": "1 Ti at 2.47 Å and 3 Ga at 2.49 Å", "Bader_charge_in_r²SCAN_e": -0.86, "against": "the line of As in the perfect crystal", "shift_eV": {"r²SCAN": 0.12, "HSE06": 0.16, "PBEsol": 0.09}, "agreement_between_methods": "The three methods don't settle the sign, as at least one is within 0.1 eV of zero. They span 0.07 eV, or 57% of their mean size.", "parts_in_r²SCAN_eV": {"initial_state": 0.13, "screening": -0.01}, "alignment_and_images_included_in_r²SCAN_eV": 0.17, "reference_sites_in_r²SCAN": [{"neighbours": "4 Ga at 2.45 Å", "Bader_charge_e": -0.67}]}, {"line": "Ga 2p", "atom": "Ga6", "which": "of the Ga at and around the defect, the one with the largest initial-state shift, which is on or near a site of its own, 4.0 Å from the nearest part of the defect", "neighbours_in_r²SCAN": "4 As at 2.45 to 2.49 Å", "Bader_charge_in_r²SCAN_e": 0.67, "against": "the line of Ga in the perfect crystal", "shift_eV": {"r²SCAN": 0.25, "HSE06": 0.26, "PBEsol": 0.23}, "agreement_between_methods": "The three methods agree on the sign. They span 0.03 eV, or 12% of their mean size.", "parts_in_r²SCAN_eV": {"initial_state": 0.27, "screening": -0.02}, "alignment_and_images_included_in_r²SCAN_eV": 0.16, "reference_sites_in_r²SCAN": [{"neighbours": "4 As at 2.45 Å", "Bader_charge_e": 0.67}]}], "structure_in_r²SCAN": {"shape": "One Ti lies on a 4-fold site of Ga, with 4 As at 2.47 Å.", "largest_force_eV_per_Å": 0.03, "triplet_above_the_closed_shell_at_this_structure_and_k_point_eV": 0.73, "nearest_and_most_shifted_atoms": {"columns": "atom, x, y and z (Å from the defect's middle), Bader charge (e), and initial-state shift (eV; As 3d and Ga 2p) from its own site in the perfect crystal, or for one of the defect's own atoms from its reference. The initial-state shifts of Ga are rough here, with the d shell frozen, which has moved them by up to 0.6 eV, or more than their size", "rows": ["Ti1 0.000 0.000 0.000 +1.49 –", "As2 1.422 1.441 1.417 -0.86 +0.14", "As3 -1.441 -1.421 1.418 -0.86 +0.14", "As4 -1.426 1.426 -1.429 -0.86 +0.13", "As5 1.422 -1.418 -1.442 -0.86 +0.14", "Ga6 2.849 -0.011 2.843 +0.67 +0.30", "Ga7 0.014 -2.849 2.847 +0.67 +0.29", "Ga8 2.849 -2.848 0.009 +0.67 +0.29", "Ga9 -2.864 0.034 2.846 +0.67 +0.29", "Ga10 -0.032 2.868 2.846 +0.67 +0.29", "Ga11 -2.866 -2.847 -0.034 +0.67 +0.29", "Ga12 -0.032 -2.847 -2.867 +0.67 +0.29", "Ga13 2.850 2.865 -0.035 +0.67 +0.29", "Ga14 2.850 0.032 -2.867 +0.67 +0.29", "Ga15 -2.862 2.863 0.011 +0.67 +0.29", "Ga16 0.013 2.861 -2.865 +0.67 +0.29", "Ga17 -2.860 -0.012 -2.867 +0.67 +0.29"]}, "primitive_cell_Å": ["2.8340 -2.8341 0.0000", "-2.8340 0.0000 -2.8340", "2.8340 2.8341 0.0000"], "supercell_matrix": [[3, 6, 3], [3, 0, 3], [3, 0, -3]], "nearest_image_Å": 17}, "run_times": ["r²SCAN relaxation in VASP, with core levels and a triplet's single point (216 atoms): 1,162 s on 16 vCPUs (AMD EPYC).", "r²SCAN relaxation of the perfect cell in VASP, with core levels (216 atoms): 655 s on 16 vCPUs (AMD EPYC).", "r²SCAN single point in VASP, and its Bader charges in critic2, 2 runs (216 atoms): 976 to 1,065 s each on 16 vCPUs (AMD EPYC).", "r²SCAN single points without a core hole and with each, in VASP, from a semilocal warm-up, 4 runs (216 atoms): 730 to 2,536 s each on 16 vCPUs (AMD EPYC, Intel Xeon).", "HSE06 single point without a core hole, in VASP, from a semilocal warm-up, 4 runs (216 atoms): 1,531 to 2,547 s each on 16 vCPUs (AMD EPYC, Intel Xeon).", "HSE06 single point with a core hole, in VASP, from a semilocal warm-up, 4 runs (216 atoms): 1,613 to 2,286 s each on 16 vCPUs (AMD EPYC, Intel Xeon).", "PBEsol single points without a core hole and with each, in VASP, from a semilocal warm-up, 4 runs (216 atoms): 564 to 733 s each on 16 vCPUs (AMD EPYC).", "PBEsol single point without a core hole, in VASP, from a semilocal warm-up (216 atoms): 140 s on 16 vCPUs (Intel Xeon)."]}